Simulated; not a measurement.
{"formula": "Cr12BP3", "space_group": "P1", "property": "orbital make-up of the electronic states", "method": {"name": "r²SCAN, with Löwdin's projections of the states", "program": "our DFT code", "known_error": "In our tests on 61 crystals, our DFT code and VASP agreed within 0.05 eV on a centre and 1 point on a share nine times in ten, but another choice of orbitals often changes a share by 10 to 60% of itself, and typically moves a centre by 0.1 eV, or by 0.3 for an early metal's d and 0.7 for a metal's p."}, "notes": ["Our DFT code projects the states on free atoms' orbitals, made orthogonal by Löwdin's method, and our own script averages over energy, so counts and shares are approximate.", "A shell's centre is the mean energy of the middle 80% of its filled states, over all its element's atoms, and its marks are the means around their 10% and 90% points. Its count includes its share of the bonds, so a formally empty shell has one too.", "Energies are from the Fermi level, and states are counted down to −17 eV. A shell may have gaps between its marks, so its centre is a mean and needn't be a level. Weight in a distant band can pull a mark far out, and the centre too.", "Densities of states are of both spins, and are converged to about 5%, except beside narrow peaks and in dips. Those at the Fermi level are averaged over about 0.1 eV, so beside a steep edge they take in its tail.", "The rest of the states lies in shells that aren't named, such as most elements' outer s, or in no orbital, as between the atoms. Most metals' empty p shells aren't projected on, so their neighbours' counts and shares take in part of that weight.", "The remaining notes are on the crystal's structure and ground state.", "r²SCAN puts the magnetic metals Cr, Fe and Co too low in energy beside many of their compounds, so one that has been made can seem unstable, most of all where that element is among its competing phases.", "r²SCAN can give a metal moments that are too large, or that the real one lacks, and can choose the wrong order.", "r²SCAN's large moments on Cr made several metals' volumes over 5% too large in our tests."], "caution": "The crystal's structure or ground state is in some doubt; see the notes after the results.", "structure": {"cell": {"a": 4.518, "b": 6.967, "c": 6.976, "alpha": 84.51, "beta": 71.2, "gamma": 71.64}, "sites": [["Cr", "1a", 0, 0, 0], ["Cr", "1a", 0.0138, 0.2185, 0.289], ["Cr", "1a", 0.0811, 0.1945, 0.6737], ["Cr", "1a", 0.1334, 0.5658, 0.7357], ["Cr", "1a", 0.1782, 0.7931, 0.3914], ["Cr", "1a", 0.3853, 0.4241, 0.318], ["Cr", "1a", 0.4065, 0.2714, 0.9553], ["Cr", "1a", 0.4601, 0.6559, 0.9537], ["Cr", "1a", 0.5678, -0.0104, 0.4071], ["Cr", "1a", 0.6814, 0.9281, 0.733], ["Cr", "1a", 0.7147, 0.5939, 0.5377], ["Cr", "1a", 0.8862, 0.6322, 0.1628], ["B", "1a", 0.2508, 0.8509, 0.6838], ["P", "1a", 0.4858, 0.9437, 0.097], ["P", "1a", 0.5855, 0.2677, 0.5976], ["P", "1a", 0.84, 0.3604, -0.002]], "relaxed_in": "r²SCAN", "starting_structure": "a calculated one from the Materials Project"}, "values": {"filled_shells": {"Cr 3d": {"electrons_per_atom": 5.1, "centre_eV": -2.32, "lower_mark_eV": -5.0, "upper_mark_eV": -0.7}, "B 2p": {"electrons_per_atom": 2.8, "centre_eV": -3.41, "lower_mark_eV": -5.5, "upper_mark_eV": -1.2}, "P 3p": {"electrons_per_atom": 3.7, "centre_eV": -5.3, "lower_mark_eV": -6.8, "upper_mark_eV": -2.4}}, "states_at_the_fermi_level_per_eV_per_atom": 0.39, "mean_states_per_eV_per_atom_in_ranges_from_the_fermi_level": {"−1.5 to 0 eV": 0.83, "−0.3 to 0 eV": 0.51, "0 to 0.3 eV": 0.54, "0 to 1.5 eV": 0.89}, "shares_at_the_fermi_level_percent": {"Cr 3d": 88, "P 3p": 4, "B 2p": 1, "the rest": 7}, "states_at_the_fermi_level_per_eV_per_atom_of_its_element": {"Cr 3d": 0.45, "B 2p": 0.078, "P 3p": 0.074}}, "ground_state": {"method": "r²SCAN", "program": "our DFT code", "energy_above_hull_meV_per_atom": 94, "magnetic_order": "ferrimagnetic", "kind_of_order_is_decided_in_this_method": false}, "notes_on_the_results": {"notes": ["Within 1.5 eV of the Fermi level the density of states, per eV and atom and averaged over about 0.1 eV, is highest (1.18) at −1.30 eV. Within 1.5 eV of the Fermi level it is lowest (0.39) at the Fermi level.", "The remaining notes are on the crystal's structure and ground state.", "Against the structure on which the magnetic orders were first compared, the lowest one's relaxation strains the crystal by up to 1.4% and shifts atoms by up to 0.15 Å."]}, "run_times": {"this_property": ["Our DFT code, r²SCAN single point with density of states (16 atoms, 324 k-points, 1,600-point k-mesh for the density of states, spin-polarised): 23 min on 16 vCPUs (AMD EPYC)."]}}